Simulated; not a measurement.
{"formula": "Sc2TeSe", "space_group": "R-3m", "property": "electric field gradients and quadrupole couplings", "method": {"name": "r²SCAN", "program": "dft", "known_error": "In our tests on 74 crystals, 83 quadrupole couplings of various elements lay typically 10% from the measured ones, and within 25% four times in five, though small ones can be far off."}, "notes": ["The gradients are for atoms at rest. Vzz is the tensor's principal value of largest size. A coupling is the size of eQVzz/h, for the isotope's tabulated quadrupole moment Q (Stone, IAEA, INDC(NDS)-0833, 2021).", "Spin–orbit coupling is left out, which can move the gradients at and beside Te. In our tests it moved some heavy elements' by next to nothing, and Bi's in Bi₂Se₃ by over half."], "caution": "Some of these results are doubtful; see the notes after them.", "structure": {"cell": {"a": 4.001, "c": 19.777}, "sites": [["Sc", "6c", 0, 0, 0.2366], ["Te", "3a", 0, 0, 0], ["Se", "3b", 0, 0, 0.5]], "relaxed_in": "r²SCAN", "starting_structure": "a calculated one from the Alexandria database"}, "values": {"sites": {"Sc": {"Vzz_1e21_V_per_m2": 0.14, "asymmetry": 0.0, "Vzz_axis": "along c", "isotope": "45Sc", "quadrupole_coupling_size_MHz": 0.738, "highest_NQR_line_MHz": 0.158}, "Te": {"Vzz_1e21_V_per_m2": 5.27, "asymmetry": 0.0}, "Se": {"Vzz_1e21_V_per_m2": -2.6, "asymmetry": 0.0}}}, "ground_state": {"method": "r²SCAN", "program": "dft", "energy_above_hull_meV_per_atom": 58, "magnetic_order": "none"}, "notes_on_the_results": {"notes": ["At Te and Se, a coarser mesh of k-points may change the gradient by up to a quarter, or by 0.04 × 10²¹ V/m² where it is small.", "The remaining notes are on the crystal's structure and ground state.", "The crystal lies 58 meV per atom above another structure of this formula, one built by analogy with a form of Sc₂CTe, in space group P6_3/mmc."]}, "run_times": {"this_property": ["r²SCAN single point with electric field gradients (4 atoms, 10,976 k-points): 19 s on 16 vCPUs (AMD EPYC).", "r²SCAN single point with electric field gradients (4 atoms, 4,000 k-points): 28 s on 4 vCPUs (AMD EPYC).", "Together these used 6.9 vCPU-minutes."]}}